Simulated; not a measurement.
{"property": "core-level binding energies and their shifts (XPS)", "surface": "hydroxylated α-Al₂O₃(0001), with 5.1 terminal OH and 5.1 bridging OH per nm²", "species": "HCl (hydrogen chloride), after a reaction on the surface. It is split into Cl (with no bond to the surface) and H (bonded to the surface's O). Within the adsorbate 1 Cl–H bond opened. Within the slab 1 O–H bond opened and 1 O–H bond formed.", "structure_from": "r²SCAN+rVV10 in our DFT code relaxed it, after a search with a learned potential. That search was for the whole adsorbate and met this product on the way, so other products may lie lower, and the barrier to it wasn't calculated. In that functional it lies at -1.20 eV from the clean slab and the free adsorbate.", "series": ["Core levels of the products of the adsorption of the hydrides of Si, P, S and Cl on hydroxylated α-Al₂O₃(0001), with 5.1 terminal OH and 5.1 bridging OH per nm², changing the element", "Core levels of the products of the adsorption of the hydrogen halides on hydroxylated α-Al₂O₃(0001), with 5.1 terminal OH and 5.1 bridging OH per nm², changing the halogen", "Core levels of the products of the adsorption of HCl on α-Al₂O₃(0001), changing how the surface is ended"], "slab": "The slab was cut from the bulk crystal, with 4 Al–O₃–Al layers, of which the lowest is held. Water was split on it, at places that were sought with the learned potential PET-MAD and ranked in r²SCAN+rVV10. Its back has the same ending, which is held too. Here its cell has 29 H, 98 O, 56 Al and Cl in all, on 1.37 nm², which makes 0.73 of the added species per nm².", "definition": "A binding energy is the energy that takes one electron out of that atom's core shell, with the other electrons relaxed and the nuclei held, as in the main line of an X-ray photoelectron spectrum (XPS). It counts from the clean face's vacuum level, with the substrate's own lines held where they are on the clean face, as spectra are aligned in practice. A measured spectrum counts from the sample's Fermi level, and so lies several eV lower, so it's the distances between the lines here, the substrate's included, that compare with one. A shift is this line less the other, so that a positive one is a higher binding energy. Its initial-state part is the change in the depth of the shell's Kohn–Sham level without a hole, and its final-state part is the rest, which is negative where the hole is better screened. Satellites, multiplets and vibrations are left out.", "method": "Plane-wave PAW DFT in VASP 6.6.1, in r²SCAN, HSE06 and PBEsol, all on that one structure, with a cutoff of 450 eV, real-space projectors, Gaussian smearing of 0.05 eV, the Γ point, and the Coulomb kernel cut off across the vacuum. The PAW files are H, O, Al_GW and Cl_GW. Each energy is the difference of two self-consistent total energies, with and without the hole (ΔSCF). The hole is spherical and has no spin, and the rest of the core is frozen. The runs have no spin. The electron leaves the slab. Our own classical correction turns the thin slab, with a hole in every cell, into a thick solid with one hole. It treats the hole as a charge in a layered dielectric (after Komsa and Pasquarello, Phys. Rev. Lett. 110, 095505, 2013), whose permittivity is the slab's own answer to a field in r²SCAN. With a hole the bands' fillings are held, with few or no empty bands, so VASP's warnings of too few bands and of their order are expected. The energy is minimised until a step gains under 3 meV, or for at most 16 steps (twice, if those still gain over 30), in PBEsol from the ground state's orbitals, and then in each other functional from the last one's. That aims at the state which grows out of the ground state, though where the hole pulls an empty level down, electrons can drift into it. Charges are Bader's, from critic2, and count the hole's own. They're only a rough guide to a shift, since a hole makes its atom's basin swell, and the border between two atoms of one element moves easily. So a species' gain of Bader electrons overstates what the hole draws from the slab, most of all where its atom is bonded to the surface. A bond here is a distance within about 0.4 Å of the sum of two covalent radii.", "scale": "The calculation gives only differences, so each functional is made to match one measured line of each element, which no shift depends on: Cl 2p3/2 at 207.39 eV in HCl gas (as given by Beach, 1985); O 1s at 539.9 eV in H2O gas (as given by Ozaki et al., 2016); Al 2p3/2 at 72.7 eV from the Fermi level in aluminium (as given by Preobrajenski et al., 2021), with HSE06 made to match r²SCAN on AlCl3 gas instead. ", "known_errors": "Our lab check was on OH, water and small molecules on oxides, half of them on TiO₂. r²SCAN missed 14 measured shifts between two lines of one element in one sample by 0.30 eV on average, or 11% of their mean size (HSE06 by 0.31 eV and PBEsol by 0.29 eV), and by 1.1 at most, and had the right sign in 14 of the 14 of 0.2 eV or more. It missed 4 distances between lines of unlike elements by 0.34 eV on average, or 0.16% (HSE06 by 0.26 eV and PBEsol by 0.53 eV), and by 0.5 at most. That met our own marks. It had no case like this one, with such a species on this sort of substrate, so these values' errors may be larger. The scale of Al is set in a metallic crystal, and carries over to other materials less well. On such scales r²SCAN's binding energies of gases were off from measurements by -0.1 to +0.1 eV for Sn, -1.2 to -0.3 eV for Ti, -1.1 to -0.3 eV for Cr, +0.3 to +0.4 eV for Fe and +0.2 to +0.9 eV for Co (at most 0.3%), and no other element was tested. A distance between such a line and another element's has that error too, and shifts between like compounds should be surer. On the molecules by which we chose the PAW files, r²SCAN's shifts differed on average from those of all-electron PySCF, whose whole core relaxes, by 0.09 eV for Cl (3%; 7 molecules; 0.03 eV in the final-state part alone), 0.03 eV for O (2%; 8 molecules; 0.05 eV in the final-state part alone) and 0.15 eV for Al (6%; 6 molecules; 0.09 eV in the final-state part alone). In tests on a few insulators and semiconductors, a line moved by 0.03 eV on average and 0.16 at most with the holes twice as far apart, at the same coverage (21 holes, in PBEsol); by 0.03 eV on average and 0.10 at most with a thicker slab (9 holes, in PBEsol); by 0.01 eV on average and 0.08 at most with a finer k-mesh (15 holes, in PBEsol); by 0.03 eV on average and 0.13 at most with a cutoff of 600 eV and exact projectors (9 holes, in r²SCAN). Between our thin slabs of one compound, the distance of the substrate's own lines from each other varies by up to about 0.4 eV (0.7 in SrTiO₃). No shift of a surface species from a free molecule was checked against measurements, and such a one also has the error of the face's vacuum level. The lines are for this coverage, and include the field of the species in the other cells. In three PBEsol tests outside metals, a quarter of the coverage moved a line by 0.14 to 0.37 eV, or 14 to 27% of the species' change to the vacuum level. A line also depends on its structure: bonds 0.02 Å shorter moved one molecule's Hf 4f by 0.22 eV.", "substrate": {"about": "Its own lines are of a hole on one atom near the clean slab's middle, which is only 6 Å under its outermost atoms, moved by their initial-state shifts to the mean of that element's atoms there.", "binding_energy_eV": {"Al 2p3/2": {"r²SCAN": 79.81, "HSE06": 79.76, "PBEsol": 79.46}, "O 1s": {"r²SCAN": 536.52, "HSE06": 536.49, "PBEsol": 536.51}}, "electronic_permittivity_in_the_slab's_middle_in_r²SCAN": 3.1, "change_of_the_vacuum_level_from_the_clean_face's_in_r²SCAN_eV": -0.36}, "lines": [{"line": "Cl 2p3/2", "atom": "Cl1", "which_is": "Cl (which has no bond to the surface)", "atoms_like_it_with_itself": 1, "hydrogen_bonds": ["accepted from O, 1.89 Å from the H", "accepted from O, 2.58 Å from the H", "accepted from O, 1.76 Å from the H"], "height_over_the_clean_face's_outermost_heavy_atom_ang": 1.0, "binding_energy_eV": {"r²SCAN": 204.38, "HSE06": 204.34, "PBEsol": 204.37}, "shifts": [{"from": "free HCl's Cl bonded to H", "eV": {"r²SCAN": -3.01, "HSE06": -3.05, "PBEsol": -3.02}, "initial-state_part_in_r²SCAN_eV": -0.97, "final-state_part_in_r²SCAN_eV": -2.04}], "in_r²SCAN": {"bader_charge_without_and_with_the_hole_e": [-0.71, 0.07], "species'_gain_of_bader_electrons_with_the_hole": 0.22, "correction_for_the_hole's_images_already_included_eV": 2.72}}, {"line": "O 1s", "atom": "O2", "which_is": "surface O bonded to 2 H and Al", "atoms_like_it_with_itself": 2, "bond_lengths_ang": {"H": [0.97, 1.02], "Al": [1.85]}, "hydrogen_bonds": ["donated to Cl, 1.89 Å from the H"], "height_over_the_clean_face's_outermost_heavy_atom_ang": 0.0, "binding_energy_eV": {"r²SCAN": 540.49, "HSE06": 540.5, "PBEsol": 540.29}, "shifts": [{"from": "the substrate's own line", "eV": {"r²SCAN": 3.97, "HSE06": 4.02, "PBEsol": 3.78}, "initial-state_part_in_r²SCAN_eV": 2.68, "final-state_part_in_r²SCAN_eV": 1.29}], "in_r²SCAN": {"bader_charge_without_and_with_the_hole_e": [-1.38, null], "range_of_the_like_atoms'_initial-state_shifts_from_this_one_eV": [0.0, 0.28], "correction_for_the_hole's_images_already_included_eV": 2.61}}, {"line": "O 1s", "atom": "O3", "which_is": "surface O bonded to 3 Al", "atoms_like_it_with_itself": 1, "bond_lengths_ang": {"Al": [1.71, 1.79, 1.87]}, "height_over_the_clean_face's_outermost_heavy_atom_ang": -2.4, "binding_energy_eV": {"r²SCAN": 536.18, "HSE06": 536.15, "PBEsol": 536.19}, "shifts": [{"from": "the substrate's own line", "eV": {"r²SCAN": -0.35, "HSE06": -0.34, "PBEsol": -0.32}, "initial-state_part_in_r²SCAN_eV": -0.67, "final-state_part_in_r²SCAN_eV": 0.32}], "in_r²SCAN": {"bader_charge_without_and_with_the_hole_e": [-1.65, -0.93], "correction_for_the_hole's_images_already_included_eV": 2.35}}], "agreement_of_the_functionals": {"shifts_whose_sign_they_agree_on": 3, "shifts_whose_sign_they_disagree_on": 0, "their_mean_span": "0.10 eV, or 4% of the shifts' mean size"}, "clean_face's_top_atoms'_binding_energies_in_r²SCAN_eV": ["O bonded to H and Al, 0.0 Å deep: 537.04", "O bonded to H and 3 Al, 2.2 Å deep: 539.09", "O bonded to 3 Al, 2.4 Å deep: 536.26"], "structure": {"about": "In Å, with z along the outward normal. The atoms with lines are numbered, and the rest of the species and the slab's nearest atoms follow.", "cell_ang": [[12.576, 0.0, 0.0], [-6.288, 10.891, 0.0], [0.0, 0.0, 23.0]], "atoms": ["Cl1 0.00 0.00 0.00", "O2 -2.62 -0.63 -1.04", "O3 -3.88 -1.49 -3.39", "H -3.04 -1.44 -0.71", "H -1.73 -0.49 -0.58", "Al -2.61 -0.46 -2.89", "H 1.22 -1.14 -0.57", "Al -3.49 -3.01 -4.25", "Al -5.30 -0.93 -4.48", "O -4.89 -2.49 -5.55", "H 1.10 2.30 -0.38", "O -6.46 -1.89 -3.40", "O -5.52 0.60 -3.38", "O -2.41 -2.02 -5.55", "O -4.61 -4.12 -3.41", "O -4.14 0.24 -5.53", "O -1.91 -3.45 -3.46", "O 1.94 -1.78 -1.02", "O -1.03 -0.99 -3.40", "O -2.82 1.21 -3.38", "Al -6.01 -3.41 -2.67", "H -0.77 1.50 -2.46", "Al -4.37 1.62 -4.25", "O 1.04 3.02 -1.01", "H 2.26 -2.44 -0.40", "Al -0.89 -2.45 -4.64", "Al -2.62 -0.37 -6.36"]}, "run_times": ["the ground state of a slab in VASP, in PBEsol and then r²SCAN and then HSE06, with its answer to a field (184 atoms): 1,262 s on 16 vCPUs (Intel Xeon).", "a core hole of a slab in VASP, in PBEsol and then r²SCAN and then HSE06, 3 runs (184 atoms): 900 to 1,178 s each on 16 vCPUs (AMD EPYC)."]}